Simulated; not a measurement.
{"formula": "V4O7F5", "space_group": "P1", "property": "altermagnetism and spin splitting", "method": {"name": "r²SCAN+U (U = 1 eV on V)", "program": "dft", "known_error": "Its classing of a given order agreed with a second analysis for all 137 antiferromagnets in our tests, so it is as sure as the calculated order and structure."}, "notes": ["The remaining notes are on the crystal's structure and ground state.", "r²SCAN+U can choose the wrong magnetic order, or give one to a crystal that really has none.", "A U can give moments to a compound with one d electron that really has none, as it does the metal SrVO₃, and VO₂, whose ions really pair."], "caution": "The crystal's structure or ground state is in some doubt; see the notes after the results.", "structure": {"cell": {"a": 5.079, "b": 5.246, "c": 7.289, "alpha": 93.12, "beta": 90.36, "gamma": 90.22}, "sites": [["V", "1a", 0, 0, 0], ["V", "1a", 0.0077, 0.9885, 0.5118], ["V", "1a", 0.4973, 0.4892, 0.0225], ["V", "1a", 0.5709, 0.4863, 0.5179], ["O", "1a", 0.3317, 0.2329, 0.9554], ["O", "1a", 0.4446, 0.5233, 0.2411], ["O", "1a", 0.6259, 0.5128, 0.7363], ["O", "1a", 0.7475, 0.82, 0.0307], ["O", "1a", 0.7523, 0.2323, 0.4483], ["O", "1a", 0.8264, 0.7333, 0.4496], ["O", "1a", 0.9591, 0.0202, 0.735], ["F", "1a", 0.1313, 0.0226, 0.2479], ["F", "1a", 0.2453, 0.3274, 0.5328], ["F", "1a", 0.2484, 0.7254, 0.9413], ["F", "1a", 0.3337, 0.8272, 0.5324], ["F", "1a", 0.8326, 0.3308, 0.0443]], "relaxed_in": "r²SCAN+U (U = 1 eV on V)", "starting_structure": "a calculated one from the Materials Project"}, "values": {"is_altermagnet": false, "largest_spin_moment_within_a_sphere_μB": 0.7}, "ground_state": {"method": "r²SCAN+U", "program": "dft", "energy_above_hull_meV_per_atom": 17, "magnetic_order": "antiferromagnetic"}, "notes_on_the_results": {"notes": ["In the calculated order, spins are parallel out to 5.25 Å, and opposed in half of the V1–V1 pairs at 7.29 Å and in none at 7.32 Å. An element's sites are numbered as they come in the structure. The real crystal's pattern can be another.", "It isn't an altermagnet, since a translation takes one spin's atoms to the other's, which makes the two spins' bands the same at every k-point. None of the orders that were searched is one.", "The remaining notes are on the crystal's structure and ground state.", "Another structure of this formula, one from the Materials Project in space group P1 too but with its atoms arranged differently, lies 6 meV per atom below the crystal."]}}